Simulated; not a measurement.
{"formula": "C12H12N2O2S2", "space_group": "P-1", "property": "effective masses", "method": {"name": "r²SCAN+rVV10 without spin–orbit coupling or phonons, as the bare bands' conductivity masses, averaged over each edge's carriers at 300 K", "program": "The DFT code and BoltzTraP2 26.3.1"}, "notes": ["A carrier's mass is the harmonic mean over directions.", "The distance to the next band is the least at one k-point, among the states within 0.1 eV of the edge.", "A density-of-states mass gives the effective density of states at 300 K, and can lie under the conductivity mass where a band isn't parabolic.", "Values are capped at 50 mₑ. A heavier mass is only rough, and the interpolation's noise can make it far too light.", "Coordinates of k are in the reciprocal axes of the conventional cell.", "The remaining notes are on the crystal's structure and ground state.", "In a crystal of molecules, the gap in r²SCAN+rVV10 was typically 35 to 45% narrower than by G₀W₀ in our tests."], "caution": "Some of these results are doubtful; see the notes after them.", "structure": {"cell": {"a": 6.495, "b": 7.557, "c": 12.258, "alpha": 98.07, "beta": 97.32, "gamma": 97.29}, "sites": [["C", "2i", 0.0289, 0.0123, 0.1814], ["C", "2i", 0.0838, 0.2063, 0.466], ["C", "2i", 0.0989, 0.0843, 0.2933], ["C", "2i", 0.1719, 0.948, 0.1167], ["C", "2i", 0.1737, 0.3398, 0.6916], ["C", "2i", 0.2017, 0.4507, 0.1002], ["C", "2i", 0.3124, 0.0923, 0.337], ["C", "2i", 0.3152, 0.5192, 0.6965], ["C", "2i", 0.3094, 0.5037, 0.2214], ["C", "2i", 0.3833, 0.957, 0.161], ["C", "2i", 0.4741, 0.6399, 0.8888], ["C", "2i", 0.4567, 0.0307, 0.2716], ["H", "2i", 0.0499, 0.3666, 0.0924], ["H", "2i", 0.1342, 0.9912, 0.853], ["H", "2i", 0.0961, 0.3425, 0.7657], ["H", "2i", 0.1218, 0.8909, 0.03], ["H", "2i", 0.1881, 0.5686, 0.0593], ["H", "2i", 0.2246, 0.6309, 0.7076], ["H", "2i", 0.2331, 0.4272, 0.2787], ["H", "2i", 0.2616, 0.2255, 0.6893], ["H", "2i", 0.3173, 0.6483, 0.2509], ["H", "2i", 0.3819, 0.5242, 0.6193], ["H", "2i", 0.3785, 0.9556, 0.6943], ["H", "2i", 0.4897, 0.9067, 0.1069], ["O", "2i", 0.3251, 0.7067, 0.9177], ["O", "2i", 0.3409, 0.3466, 0.0436], ["N", "2i", 0.0249, 0.8503, 0.6319], ["N", "2i", 0.4845, 0.5446, 0.788], ["S", "2i", 0.0377, 0.7076, 0.4245], ["S", "2i", 0.3525, 0.1858, 0.4771]], "relaxed_in": "r²SCAN+rVV10", "starting_structure": "a measured one from the Crystallography Open Database"}, "values": {"electron_mass_mₑ": 28, "electron_masses_by_direction_mₑ": {"at 20° from b": 19, "at 9° from [1−1−1]": 25, "at 25° from [101]": "over 50"}, "electron_density_of_states_mass_mₑ": 12, "effective_density_of_conduction_states_at_300_K_per_cm3": 1e+21, "conduction_bottom_at": "zone-boundary point k = (−0.5, 0.5, 0.5)", "distance_to_the_next_conduction_band_eV": 0.04, "hole_mass_mₑ": 25, "hole_masses_by_direction_mₑ": {"at 6° from [1−1−1]": 12, "at 17° from the normal to the bc plane": 30, "at 26° from [01−1]": "over 50"}, "hole_density_of_states_mass_mₑ": 11, "effective_density_of_valence_states_at_300_K_per_cm3": 9.7e+20, "valence_top_at": "zone-boundary point k = (0.5, 0, 0)", "distance_to_the_next_valence_band_eV": 0.07}, "ground_state": {"method": "r²SCAN+rVV10", "program": "dft", "energy_above_hull_meV_per_atom": 200, "magnetic_order": "none"}, "notes_on_the_results": {"notes": ["Electrons, whose edge lies at the zone-boundary point k = (−0.5, 0.5, 0.5): 18.7 mₑ at 20° from b, 25.1 at 9° from [1−1−1] and 79 at 25° from [101], with a harmonic mean of 28.3. Their density-of-states mass, with all bands and valleys, is 11.6 mₑ. At the edge's own wavevector, the next band lies 0.29 eV higher. Among the states within 0.1 eV of the edge, that vertical distance falls to about 0.04 eV.", "Holes, whose edge lies at the zone-boundary point k = (0.5, 0, 0): 11.9 mₑ at 6° from [1−1−1], 30.2 at 17° from the normal to the bc plane and 250 at 26° from [01−1], with a harmonic mean of 24.7. Their density-of-states mass, with all bands and valleys, is 11.4 mₑ. At the edge's own wavevector, the next band lies 0.22 eV lower. Among the states within 0.1 eV of the edge, that vertical distance falls to about 0.07 eV.", "HSE06 puts the valence top at zone-boundary point k = (−0.5, 0.5, 0.5), so the holes' masses may differ from these.", "The remaining notes are on the crystal's structure and ground state.", "Its volume ends 7% smaller than in the measured structure from which it began. The calculation leaves out thermal and zero-point expansion."], "on_the_method": {"known_error": "We have no test on crystals of molecules or on bands as narrow as its electrons' and holes', whose masses depend strongly on the functional, and whose real carriers often hop as small polarons."}}, "run_times": {"this_property": ["r²SCAN+rVV10 single point with band energies, 5 runs (60 atoms, 18 k-points): from 9 s (bands at 7 k-points) to 73 s (bands at 320 k-points) on 16 vCPUs, summing to 3.3 min.", "BoltzTraP2, band interpolation and Boltzmann transport (60 atoms, 5 bands, 211 irreducible k-points): 4 s on 4 vCPUs (AMD EPYC).", "Together these used 54 vCPU-minutes."]}}